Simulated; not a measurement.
{"formula": "V2O5", "space_group": "Pmmn", "property": "shifts of the vibrations at Γ with pressure", "method": {"name": "harmonic modes at Γ, from force constants by displacements in r²SCAN+rVV10, in cells with 2% less and more volume, with the shape and atoms relaxed", "program": "The DFT code, with our own scripts for the modes and their slopes", "known_error": "In our tests on 14 insulators without moments, half of 62 measured slopes, all under 10 cm⁻¹ per GPa, were met within 0.4, and nine in ten within 1.1."}, "notes": ["A Grüneisen parameter is −d ln ν/d ln V, and a slope is that times the frequency over the bulk modulus, both at zero pressure and 0 K.", "In our tests, two codes' Grüneisen parameters differed by up to 0.15 for lines above 170 cm⁻¹, and mostly by up to 0.4 for those from 90 to 150, and none under 90 was compared. For a line near 90 cm⁻¹ that pressure softens fast, they were −5.9 and −4.4.", "Polar modes are taken at their transverse frequencies.", "The remaining notes are on the crystal's structure and ground state.", "A real form can lie above another if it is made at high pressure or temperature. DFT can also misrank two forms, as r²SCAN puts rutile above anatase, and hcp Co above bcc.", "In our tests on thirteen oxides of pentavalent V, the gap in r²SCAN was from 13% narrower than the measured one to 30% wider, and more often wider."], "caution": "The crystal's structure or ground state is in some doubt; see the notes after the results.", "structure": {"origin_choice": 2, "cell": {"a": 3.535, "b": 11.563, "c": 4.222}, "sites": [["V", "4e", 0.25, 0.1018, 0.1119], ["O", "2a", 0.25, 0.25, 0.0065], ["O", "4e", 0.25, 0.1032, 0.4852], ["O", "4e", 0.25, 0.5687, 0.9962]], "relaxed_in": "r²SCAN+rVV10", "starting_structure": "a measured one from the Crystallography Open Database"}, "values": {"highest_mode_slope_cm-1_per_GPa": -10.0, "highest_mode_gruneisen_parameter": -0.46, "least_gruneisen_parameter_of_modes_from_50_cm-1": -1.0, "modes": [{"frequency_cm-1": 64, "symmetry": "Au", "allowed_in": "neither Raman nor infrared", "gruneisen_parameter": -1.0, "slope_cm-1_per_GPa": -1.3, "kinetic_energy_and_motion": "V 62%, O 38%"}, {"frequency_cm-1": 84, "symmetry": "B2u", "allowed_in": "infrared", "gruneisen_parameter": 2.6, "slope_cm-1_per_GPa": 4.5, "kinetic_energy_and_motion": "V 55%, O 45%"}, {"frequency_cm-1": 115, "symmetry": "Ag", "allowed_in": "Raman", "gruneisen_parameter": 1.9, "slope_cm-1_per_GPa": 4.5, "kinetic_energy_and_motion": "O 51%, V 49%"}, {"frequency_cm-1": 153, "symmetry": "B1g", "allowed_in": "Raman", "gruneisen_parameter": 0.5, "slope_cm-1_per_GPa": 1.6, "kinetic_energy_and_motion": "V 69%, O 31%"}, {"frequency_cm-1": 153, "symmetry": "B3g", "allowed_in": "Raman", "gruneisen_parameter": 1.4, "slope_cm-1_per_GPa": 4.3, "kinetic_energy_and_motion": "V 62%, O 38%"}, {"frequency_cm-1": 155, "symmetry": "B2g", "allowed_in": "Raman", "gruneisen_parameter": 0.5, "slope_cm-1_per_GPa": 1.7, "kinetic_energy_and_motion": "V 69%, O 31%"}, {"frequency_cm-1": 162, "symmetry": "B1u", "allowed_in": "infrared", "gruneisen_parameter": 3.1, "slope_cm-1_per_GPa": 10.5, "kinetic_energy_and_motion": "O 83%, V 17%"}, {"frequency_cm-1": 206, "symmetry": "B3g", "allowed_in": "Raman", "gruneisen_parameter": 0.56, "slope_cm-1_per_GPa": 2.4, "kinetic_energy_and_motion": "O 64%, V 36%"}, {"frequency_cm-1": 210, "symmetry": "Ag", "allowed_in": "Raman", "gruneisen_parameter": 1.5, "slope_cm-1_per_GPa": 6.6, "kinetic_energy_and_motion": "O 87%"}, {"frequency_cm-1": 214, "symmetry": "B3u", "allowed_in": "infrared", "gruneisen_parameter": -0.51, "slope_cm-1_per_GPa": -2.3, "kinetic_energy_and_motion": "O 98%"}, {"frequency_cm-1": 227, "symmetry": "B2g", "allowed_in": "Raman", "gruneisen_parameter": -0.98, "slope_cm-1_per_GPa": -4.7, "kinetic_energy_and_motion": "O 99%"}, {"frequency_cm-1": 283, "symmetry": "B2u", "allowed_in": "infrared", "gruneisen_parameter": 1.14, "slope_cm-1_per_GPa": 6.7, "kinetic_energy_and_motion": "O 91%"}, {"frequency_cm-1": 287, "symmetry": "Au", "allowed_in": "neither Raman nor infrared", "gruneisen_parameter": 0.59, "slope_cm-1_per_GPa": 3.5, "kinetic_energy_and_motion": "O 77%, V 23%"}, {"frequency_cm-1": 295, "symmetry": "B3u", "allowed_in": "infrared", "gruneisen_parameter": 0.3, "slope_cm-1_per_GPa": 1.9, "kinetic_energy_and_motion": "O 72%, V 28%"}, {"frequency_cm-1": 298, "symmetry": "B1g", "allowed_in": "Raman", "gruneisen_parameter": 0.22, "slope_cm-1_per_GPa": 1.4, "kinetic_energy_and_motion": "O 72%, V 28%"}, {"frequency_cm-1": 299, "symmetry": "B2g", "allowed_in": "Raman", "gruneisen_parameter": 0.25, "slope_cm-1_per_GPa": 1.6, "kinetic_energy_and_motion": "O 73%, V 27%"}, {"frequency_cm-1": 308, "symmetry": "B1u", "allowed_in": "infrared", "gruneisen_parameter": 0.74, "slope_cm-1_per_GPa": 4.7, "kinetic_energy_and_motion": "O 77%, V 23%"}, {"frequency_cm-1": 320, "symmetry": "Ag", "allowed_in": "Raman", "gruneisen_parameter": 0.74, "slope_cm-1_per_GPa": 4.9, "kinetic_energy_and_motion": "O 93%"}, {"frequency_cm-1": 327, "symmetry": "B3g", "allowed_in": "Raman", "gruneisen_parameter": 0.81, "slope_cm-1_per_GPa": 5.5, "kinetic_energy_and_motion": "O 86%"}, {"frequency_cm-1": 337, "symmetry": "B2u", "allowed_in": "infrared", "gruneisen_parameter": -0.9, "slope_cm-1_per_GPa": -6.3, "kinetic_energy_and_motion": "O 64%, V 36%"}, {"frequency_cm-1": 364, "symmetry": "B3g", "allowed_in": "Raman", "gruneisen_parameter": 0.09, "slope_cm-1_per_GPa": 0.7, "kinetic_energy_and_motion": "O 52%, V 48%"}, {"frequency_cm-1": 366, "symmetry": "B1u", "allowed_in": "infrared", "gruneisen_parameter": -0.08, "slope_cm-1_per_GPa": -0.6, "kinetic_energy_and_motion": "O 97%"}, {"frequency_cm-1": 411, "symmetry": "Ag", "allowed_in": "Raman", "gruneisen_parameter": -0.15, "slope_cm-1_per_GPa": -1.2, "kinetic_energy_and_motion": "O 77%, V 23%"}, {"frequency_cm-1": 432, "symmetry": "B2u", "allowed_in": "infrared", "gruneisen_parameter": 0.17, "slope_cm-1_per_GPa": 1.6, "kinetic_energy_and_motion": "O 83%, V 17%"}, {"frequency_cm-1": 479, "symmetry": "Ag", "allowed_in": "Raman", "gruneisen_parameter": -0.16, "slope_cm-1_per_GPa": -1.6, "kinetic_energy_and_motion": "O 55%, V 45%"}, {"frequency_cm-1": 481, "symmetry": "B1u", "allowed_in": "infrared", "gruneisen_parameter": -0.23, "slope_cm-1_per_GPa": -2.3, "kinetic_energy_and_motion": "O 69%, V 31%"}, {"frequency_cm-1": 494, "symmetry": "Au", "allowed_in": "neither Raman nor infrared", "gruneisen_parameter": 0.44, "slope_cm-1_per_GPa": 4.5, "kinetic_energy_and_motion": "O 85%, V 15%; stretches V–O"}, {"frequency_cm-1": 499, "symmetry": "B3u", "allowed_in": "infrared", "gruneisen_parameter": 0.41, "slope_cm-1_per_GPa": 4.2, "kinetic_energy_and_motion": "O 86%; stretches V–O"}, {"frequency_cm-1": 503, "symmetry": "B3g", "allowed_in": "Raman", "gruneisen_parameter": -0.07, "slope_cm-1_per_GPa": -0.7, "kinetic_energy_and_motion": "O 98%"}, {"frequency_cm-1": 543, "symmetry": "Ag", "allowed_in": "Raman", "gruneisen_parameter": 0.12, "slope_cm-1_per_GPa": 1.4, "kinetic_energy_and_motion": "O 61%, V 39%"}, {"frequency_cm-1": 636, "symmetry": "B1u", "allowed_in": "infrared", "gruneisen_parameter": 0.08, "slope_cm-1_per_GPa": 1.0, "kinetic_energy_and_motion": "O 53%, V 47%"}, {"frequency_cm-1": 703, "symmetry": "B1g", "allowed_in": "Raman", "gruneisen_parameter": 0.16, "slope_cm-1_per_GPa": 2.3, "kinetic_energy_and_motion": "O 97%; stretches V–O"}, {"frequency_cm-1": 703, "symmetry": "B2g", "allowed_in": "Raman", "gruneisen_parameter": 0.15, "slope_cm-1_per_GPa": 2.2, "kinetic_energy_and_motion": "O 97%; stretches V–O"}, {"frequency_cm-1": 796, "symmetry": "B2u", "allowed_in": "infrared", "gruneisen_parameter": 0.39, "slope_cm-1_per_GPa": 6.4, "kinetic_energy_and_motion": "O 95%; stretches V–O"}, {"frequency_cm-1": 975, "symmetry": "B3g", "allowed_in": "Raman", "gruneisen_parameter": 0.42, "slope_cm-1_per_GPa": 8.5, "kinetic_energy_and_motion": "O 83%, V 17%; stretches V–O"}, {"frequency_cm-1": 1016, "symmetry": "B2u", "allowed_in": "infrared", "gruneisen_parameter": -0.38, "slope_cm-1_per_GPa": -8.0, "kinetic_energy_and_motion": "O 78%, V 22%; stretches V–O"}, {"frequency_cm-1": 1019, "symmetry": "B1u", "allowed_in": "infrared", "gruneisen_parameter": -0.41, "slope_cm-1_per_GPa": -8.6, "kinetic_energy_and_motion": "O 77%, V 23%; stretches V–O"}, {"frequency_cm-1": 1035, "symmetry": "B3g", "allowed_in": "Raman", "gruneisen_parameter": -0.39, "slope_cm-1_per_GPa": -8.4, "kinetic_energy_and_motion": "O 78%, V 22%; stretches V–O"}, {"frequency_cm-1": 1036, "symmetry": "Ag", "allowed_in": "Raman", "gruneisen_parameter": -0.46, "slope_cm-1_per_GPa": -10.0, "kinetic_energy_and_motion": "O 76%, V 24%; stretches V–O"}], "bulk_modulus_GPa": 48, "percent_change_of_axes_for_1_percent_of_volume": {"a": 0.06, "b": -0.08, "c": 1.03}}, "measured": ["The measured highest Raman-active phonon that isn't an LO mode is 994 cm⁻¹, by Raman spectroscopy, on a powder (Ruan et al., Nature Communications, 2022).", "A measured frequency includes anharmonicity, which a harmonic one leaves out, and a mode that the measurement doesn't see can lie higher.", "Measured: bulk modulus 50 GPa."], "ground_state": {"method": "r²SCAN+rVV10", "program": "dft", "energy_above_hull_meV_per_atom": 13, "magnetic_order": "none"}, "notes_on_the_results": {"notes": ["A separate calculation of its harmonic spectrum, by frozen waves, found no imaginary mode at its own wavevectors.", "The remaining notes are on the crystal's structure and ground state.", "The crystal's relaxation began in space group Pmn2_1 with 14 atoms in the primitive cell, and ended within 0.03 Å of the higher symmetry of space group Pmmn.", "The crystal lies 13 meV per atom above another structure of this formula, one from our own calculations in space group P4/n."]}, "run_times": {"this_property": ["r²SCAN+rVV10 relaxation in a fixed cell, 4 runs (14 atoms, 224 k-points): from 14 s (1 step) to 46 s (5 steps) on 4 vCPUs, summing to 2.0 min.", "r²SCAN+rVV10 relaxation in a fixed cell, 2 runs (14 atoms, 224 k-points, 4 steps): 9 to 10 s each on 16 vCPUs (AMD EPYC).", "r²SCAN+rVV10 finite-difference Γ-point phonons with their ground state, 3 runs (14 atoms, 100 k-points): 42 to 63 s each on 16 vCPUs (AMD EPYC), summing to 2.5 min.", "Together these used 54 vCPU-minutes."]}}